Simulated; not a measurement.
{"formula": "Pb3SnTe4", "space_group": "Pm-3m", "property": "band gap under pressure", "method": {"name": "r²SCAN+rVV10, from cells of slightly less and more volume with the shape and atoms relaxed, at 0 K", "program": "dft", "known_error": "In our tests of r²SCAN on nine mostly stiff crystals without moments, the gap's dE/d ln V was on average 1.0 eV from the measured one and its dE/dP 7 meV per GPa, though a soft crystal's error per GPa can be many times that."}, "notes": ["The remaining notes are on the crystal's structure and ground state.", "Without spin–orbit coupling, the gap in r²SCAN+rVV10 of a compound of Pb, Bi or Po can be far wider than the real one, as it is in PbTe and Bi₂Te₃.", "With spin–orbit coupling a gap in r²SCAN+rVV10 is usually too narrow, so it needn't be nearer the real one than the gap without."], "caution": "Some of these results are doubtful; see the notes after them.", "values": {"gap_slope_with_pressure_meV_per_GPa": -71.1, "gap_slope_with_log_volume_eV": 3.22, "least_direct_gap_slope_with_log_volume_eV": 3.22, "hydrostatic_bulk_modulus_GPa": 45.3}, "structure": {"cell": {"a": 6.454}, "sites": [["Pb", "3c", 0, 0.5, 0.5], ["Sn", "1a", 0, 0, 0], ["Te", "1b", 0.5, 0.5, 0.5], ["Te", "3d", 0.5, 0, 0]], "relaxed_in": "r²SCAN+rVV10", "starting_structure": "an ordered model of a disordered alloy, made by putting other elements into a structure from the Materials Project or the Crystallography Open Database and relaxing it with the learned potential PET-OMat"}, "ground_state": {"method": "r²SCAN+rVV10", "program": "dft", "energy_above_hull_meV_per_atom": 5, "band_gap_eV": 0.2, "band_gap_with_spin_orbit_eV": 0.0, "magnetic_order": "none"}, "notes_on_the_results": {"notes": ["With 1% less and more volume (steps of 0.01 in ln V), and the shape and atoms relaxed, the pressure changes by +0.46 and −0.44 GPa, which is a bulk modulus of 45.3 GPa.", "The r²SCAN+rVV10 gap changes by −33 meV when squeezed and by +32 meV when stretched, so dE/d ln V is 3.22 eV and dE/dP is −71.1 meV per GPa.", "The gap stays direct, so the least direct gap has nearly the same slope.", "Spin–orbit coupling closes the gap in r²SCAN+rVV10, so these values, which leave it out, may be far off."]}, "run_times": {"this_property": ["r²SCAN+rVV10 relaxation in a fixed cell, 3 runs (8 atoms, 128 k-points, 1 step): 8 s each on 4 vCPUs (Intel Xeon), summing to 24 s.", "r²SCAN+rVV10 single point with band energies, 2 runs (8 atoms, 5×5×5 k-mesh, bands at 36 k-points): 11 s each on 4 vCPUs (Intel Xeon).", "Together these used 3.1 vCPU-minutes."]}}